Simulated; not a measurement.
{"formula": "Na2CuSbS3", "space_group": "P2_1/c", "property": "lattice thermal conductivity", "of": {"temperature_K": 600}, "method": {"name": "the phonons' Boltzmann equation with three-phonon, four-phonon and isotope scattering, and wave-like tunnelling between branches, on forces from r²SCAN", "program": "The DFT code, phono3py 4.13 and FourPhonon 1.3, with our own scripts for the force constants", "known_error": "In our tests near 300 K, some in PBEsol, crystals that were too anharmonic for this method or had imaginary modes came out at 0.3 to 4 times the measured value."}, "notes": ["The crystal is taken as perfectly ordered, and any mixing of its elements on one kind of site, as in a solid solution, would usually lower the conductivity, and greatly if their masses differ widely.", "An element's sites are numbered in the order in which the structure lists them.", "Wavevectors q are in the reciprocal axes of the conventional cell.", "The values leave out spin–orbit coupling.", "The remaining notes are on the crystal's structure and ground state.", "r²SCAN puts Cu's and Ag's filled d levels too high, so such a compound's gap is typically 0.6 to 1.1 eV too narrow, and can close."], "caution": "Some of these results are doubtful; see the notes after them.", "structure": {"cell": {"a": 5.852, "b": 16.945, "c": 7.035, "beta": 117.46}, "sites": [["Na", "4e", 0.0718, 0.1145, 0.1179], ["Na", "4e", 0.3446, 0.0392, 0.6926], ["Cu", "4e", 0.3934, 0.2154, 0.9064], ["Sb", "4e", 0.2442, 0.6731, 0.0184], ["S", "4e", 0.1591, 0.5557, 0.8048], ["S", "4e", 0.2078, 0.1979, 0.5476], ["S", "4e", 0.4169, 0.6125, 0.3719]], "relaxed_in": "r²SCAN", "starting_structure": "a calculated one from the Materials Project"}, "values": {"conductivity_W_per_m_K": null}, "ground_state": {"method": "r²SCAN", "program": "dft", "energy_above_hull_meV_per_atom": 0, "magnetic_order": "none"}, "notes_on_the_results": {"notes": ["The conductivity isn't settled, since in displacements as large as thermal motion's at 600 K the cubic forces are 34.0% of the harmonic ones, and we trust force constants of the lattice at rest only up to 30%. The fitted force constants give no imaginary phonon.", "Its phonons' widths are on average 24.8% of their frequencies, counting none as over 100%, where we trust this perturbation theory only up to 8%. Without four-phonon scattering, whose calculated rates are unsure once they are so high, the mean width would be 8.0%. The solution itself came to 0.38 W/(m K), as a mean over directions. That and the figures below may be far off, and count as no values. In our tests, crystals that were too anharmonic mostly came out at 0.4 to 0.9 times their measured conductivities, but CuI at 4 times. The force constants were fitted to the forces in 70 randomly displaced supercells, with Born charges found by perturbation theory with r²SCAN.", "By direction, the solution came to 0.42 W/(m K) along a, 0.31 along b and 0.40 along c, and its principal values are 0.31, 0.40 and 0.44. The lowest lies along b.", "The heat capacity is 1.84 MJ/(m³ K). In displacements as large as classical thermal motion's, the cubic forces are 34% of the harmonic ones. The strongest bonds set that figure, which says little of a loosely held atom. Over all the modes, most of which carry little heat, the phonons' widths are on average 24.8% of their frequencies, and would be 8.0% without four-phonon scattering. Four-phonon collisions make 35% of the scattering of those that carry the heat.", "Half of the heat is carried by phonons below 33 cm⁻¹, and nine tenths below 166, in a spectrum that reaches 360 and whose widest gap runs from 221 to 267. Half is carried by free paths of over 2.3 nm, in modes that hold 0.55% of the heat capacity. Half is carried by phonons that are faster than 2.0 km/s, and half by those that live longer than 1.1 ps. These medians follow whichever modes still carry the heat, so more scattering can raise them.", "By frequency, in steps of 50 cm⁻¹ from zero, the shares of the heat are 70, 8, 10, 3, 1, 1 and 6%, with 1% above 350. By branch, counted from the lowest at each wavevector, the first 6 carry 20, 26, 15, 5, 5 and 1%, and the other 78 together 28%.", "These are the 8 modes with the largest shares of the heat on this mesh of 189 wavevectors, each with its number of equivalent wavevectors, its frequency, speed and lifetime, and their joint share: branch 2 at q = (1/9, 0, 0), ×2, 18 cm⁻¹, 2.7 km/s, 7.1 ps, 4.9%; branch 2 at q = (0, 1/3, 0), ×2, 15 cm⁻¹, 2.2 km/s, 8.8 ps, 4.2%; branch 3 at q = (1/9, 0, 0), ×2, 30 cm⁻¹, 4.0 km/s, 2.6 ps, 3.9%; branch 2 at q = (0, 1/3, 1/7), ×4, 23 cm⁻¹, 2.2 km/s, 3.3 ps, 2.6%; branch 3 at q = (1/9, 0, −1/7), ×2, 28 cm⁻¹, 3.4 km/s, 2.2 ps, 2.6%; branch 2 at q = (1/9, 1/3, 0), ×4, 23 cm⁻¹, 2.4 km/s, 2.6 ps, 2.5%; branch 1 at q = (0, 0, 1/7), ×2, 15 cm⁻¹, 2.0 km/s, 6.2 ps, 2.4%; branch 3 at q = (0, 1/3, 0), ×2, 24 cm⁻¹, 3.0 km/s, 2.4 ps, 2.2%. The modes nearest Γ also stand for the longer waves that the mesh misses, so their shares, and those of the lowest frequencies, depend on the mesh. The four-phonon rates are sampled at random, so the lifetime and share of a mode that is scattered mostly that way can be far off.", "It would be 31% higher without four-phonon scattering, the same with one isotope of each element, and the same by relaxation times, which treat every collision as resisting the flow. Tunnelling between modes gives 65% of it, or 0.25 W/(m K), which is left out of the shares of the heat above. Our own correction for the longest sound waves, which phono3py's mesh samples poorly, gives 6% of the conductivity. In grains of 100 nm, whose walls scatter every phonon, it is 0.37 W/(m K), or 97% as much. That includes 0.25 W/(m K) of tunnelling, which was calculated again with the walls' scattering added to the modes' widths. Of the heat in those grains, tunnelling aside, half is carried below 34 cm⁻¹ and nine tenths below 172, and the lowest three branches carry 59%. With tunnelling, the conductivity within such a grain is 0.41 W/(m K) along a, 0.30 along b and 0.40 along c. Tunnelling isn't calculated again for the mean values without four-phonon scattering and with one isotope of each element, but is held at 0.25 W/(m K).", "By the fitted force constants, the lowest optical mode at Γ is 33 cm⁻¹, with 43% of its kinetic energy on Sb, 28% on Cu and 23% on S (13% on S2); and the lowest mode of the waves that double the cell, at q = (0, 1/2, 0), is 22 cm⁻¹, with 38% of its kinetic energy on Sb, 28% on S (10% on S2), 22% on Cu and 13% on Na. Under 40 cm⁻¹ the fit can be off by tens of cm⁻¹, and can hide a weak instability. A mode can be low because its atoms are heavy, so these shares needn't show which atom is held most loosely.", "At 600 K its phonons are strongly damped. Heat then also shifts their frequencies, which is left out, and can change the value by a third or more.", "A separate calculation of its harmonic spectrum, by frozen waves, found no imaginary mode at its own wavevectors."]}, "run_times": {"this_property": ["Drawing of randomly displaced supercells: 3 s on 4 vCPUs (AMD EPYC).", "r²SCAN single point, 74 runs: from 11 s (84 atoms, 4 k-points) to 2.9 min (140 atoms, 12 k-points) on 16 vCPUs, summing to 33 min.", "r²SCAN DFPT permittivity and Born charges with their ground state (28 atoms, 24 k-points, 126-point k-mesh for the density and further k-points of its own for the field's response): 4.1 min on 16 vCPUs (AMD EPYC).", "phono3py and FourPhonon, phonon Boltzmann transport with three-phonon scattering and randomly sampled four-phonon processes, after a fit of force constants to given forces (28 atoms, 189 three-phonon q-points): 8.1 min on 16 vCPUs (Intel Xeon).", "Together these used 12 vCPU-hours."]}}